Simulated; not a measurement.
{"formula": "Zr6FeSe2", "space_group": "P-62m", "property": "electric field gradients and quadrupole couplings", "method": {"name": "r²SCAN", "program": "dft", "known_error": "In our tests on 74 crystals, none a known magnet or with a U, 83 quadrupole couplings lay typically 10% from the measured ones, but small ones can be far off, and in four salts with nearly degenerate d orbitals Fe's Mössbauer splittings were mostly 1.6 to 3 times too large."}, "notes": ["The gradients are for atoms at rest. Vzz is the tensor's principal value of largest size. A coupling is the size of eQVzz/h, for the isotope's tabulated quadrupole moment Q (Stone, IAEA, INDC(NDS)-0833, 2021). A site's number counts its element's sites in the structure's order.", "The remaining notes are on the crystal's structure and ground state.", "r²SCAN can give a metal moments that are too large, or that the real one lacks, and can choose the wrong order."], "caution": "Some of these results are doubtful; see the notes after them.", "structure": {"cell": {"a": 7.505, "c": 3.596}, "sites": [["Zr", "3f", 0.4165, 0, 0], ["Zr", "3g", 0.7537, 0, 0.5], ["Fe", "1a", 0, 0, 0], ["Se", "2d", "1/3", "2/3", 0.5]], "relaxed_in": "r²SCAN", "starting_structure": "a calculated one from the Alexandria database"}, "values": {"sites": {"Zr1": {"Vzz_1e21_V_per_m2": -10.1, "asymmetry": 0.47, "Vzz_axis": "at right angles to c (towards a neighbouring Fe)", "isotope": "91Zr", "quadrupole_coupling_size_MHz": 43.1, "highest_NQR_line_MHz": 12.4}, "Zr2": {"Vzz_1e21_V_per_m2": -7.93, "asymmetry": 0.14, "Vzz_axis": "along c", "isotope": "91Zr", "quadrupole_coupling_size_MHz": 33.7, "highest_NQR_line_MHz": 10.1}, "Fe": {"Vzz_1e21_V_per_m2": -2.94, "asymmetry": 0.63}, "Se": {"Vzz_1e21_V_per_m2": -5.41, "asymmetry": 0.06}}}, "ground_state": {"method": "r²SCAN", "program": "dft", "energy_above_hull_meV_per_atom": 40, "magnetic_order": "ferromagnetic"}, "notes_on_the_results": {"notes": ["At Fe and Se, a coarser mesh of k-points may change the gradient by up to a quarter, or by 0.04 × 10²¹ V/m² where it is small.", "The gradients are those of the magnetic state, whose order, uneven filling of the orbitals or slight distortion can give a site a gradient or an asymmetry that the structure's symmetry forbids. Where it makes a site's atoms differ, the largest is given. Vzz runs from −10.1 to −9.6 at Zr1 and from −7.93 to −5.82 at Zr2. An NQR line leaves out the hyperfine field of that order, which would split it.", "The remaining notes are on the crystal's structure and ground state.", "Another structure of this formula, one from the Materials Project in space group Pnnm, lies 29 meV per atom below the crystal.", "A distortion to a lower symmetry shifts atoms by up to 0.04 Å, which is averaged out in the structure that is given."]}, "run_times": {"this_property": ["r²SCAN single point with electric field gradients, 2 runs (18 atoms, spin-polarised): 5.2 min (264 k-points) and 7.6 min (560 k-points) on 16 vCPUs (Intel Xeon)."]}}